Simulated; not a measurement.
{"step": "cyclo[CH(SiI)CHCHCHCH]* → (Cp)* + SiI*", "abbreviations": {"Cp": "cyclopentadienyl, C5H5"}, "face": "NiSi₂(111)", "about": "Part of a network of reactions for the thermal atomic layer deposition of NiSi2 on itself. The slab was cut from the crystal at rev-vdW-DF2's lattice (a = 5.437 Å), and is 10.9 Å thick, with its lowest 50% of atoms held and Si outermost. In rev-vdW-DF2 it had the lowest surface energy of 18 endings of 9 low-index faces that aren't polar, each in its smallest cell, at chemical potentials midway between those of the film's equilibria with its two neighbouring solids. In rev-vdW-DF2's tests of this slab with Cl, CO and an adatom, a finer k-mesh than the energies' moved an energy of adsorption by up to 0.02 eV (2.5%), a wider cell (where the site was the same) by 0.009 eV (1.1%), and more held layers by 0.01 eV (1.2%), where the percentages are of those energies' mean size.", "method": "Plane-wave PAW DFT in our DFT code. rev-vdW-DF2 made the structures and vibrations, from starts that learned potentials proposed, and r²SCAN+rVV10, optB88-vdW and RPBE are single points on those structures. optB88-vdW is close kin to rev-vdW-DF2, so their agreement shows little, and RPBE has no dispersion, so it binds large fragments too weakly. A star marks what is adsorbed. Each fragment is alone in its cell on a clean face, where a film that grows is crowded and rough. Energies are electronic, with no zero-point energy unless they say so. The slab is Ni36Si72, with its lowest 54 atoms held, in a cell of 1.15 nm² by 27.5 Å, with a dipole correction. Its k-mesh is 2×2 shifted for structures and 3×3 shifted for energies, which are extrapolated from a Gaussian smearing of 0.2 eV. Each energy had a search for lower electronic states. rev-vdW-DF2's also tested for a magnet, and the other methods have spin only where it found one. Wavenumbers are with the slab held still, so by the reduced mass the stretch of a bond to one of its atoms is too low, by up to about half where that atom is much the lighter. Reactants and products are each at their lowest found, and apart, from runs that aren't among those timed here. Atoms count as bonded within 1.22 times the sum of their covalent radii plus 0.1 Å, and hollows of different stacking aren't told apart.", "search": "The learned potential PET-MAD began 18 scans and 40 guesses with the bonds half made, and refined the lowest, which it also tried at 24 other places. Another learned potential climbed from 32 copies of the lowest tops. DFT tried 3 of the lowest paths, and a lower one may exist. Moves between sites and conformers are taken to be faster than the step. One calculator jumped between all these structures, which is the likely cause of any warning on its trajectory's energy.", "known_errors": ["Against 15 barriers of small molecules on Ru, Rh, Ir and NiAl, derived from measurements (three are those of functionals that match molecular beams, one of them RPBE), the mean absolute error was 0.41 eV (46% of the mean size) in rev-vdW-DF2, 0.50 (55%) in r²SCAN+rVV10, 0.35 (39%) in optB88-vdW and 0.16 (18%) in RPBE. On average rev-vdW-DF2 put the 7 from the gas 0.56 eV (77%) too low, the 5 splittings on the surface 0.29 eV (31%) too low and the 3 recombinations 0.28 eV (22%) too high. In rev-vdW-DF2, 29 differences between them of over 0.2 eV (0.87 on average) were 58% off, and 86% had the right sign. So rev-vdW-DF2 missed our pass mark (0.2 eV and 25%, with differences under 50% off and 85% right in sign). RPBE met it. Trends between faces are barely tested. No measured case had a halogen, a precursor or a large ligand, or was on Mo or a silicide.", "A random 162 steps were searched again on PET-MAD alone, about three times as hard and from another seed. In rev-vdW-DF2 its top was over 0.1 eV lower (about 14% of a typical barrier) in 24, and that much higher in 11. Only 10 of the lower ones were converged saddles that lead to the products, and those were at most 0.5 eV lower.", "As a test of the program alone, VASP made r²SCAN+rVV10 single points on the same structures for 1099 steps of smaller fragments without spin. Its barriers differed from our DFT code's by a mean 0.004 eV (0.6% of their mean size), and by at most 0.03."], "outcome": "The top is a saddle that was converged on DFT's forces, with a negative curvature along its mode. DFT relaxations from its two sides gave the structures before and after it. Those could stop at 0.05 eV/Å, so either may be a shelf and no true minimum.", "top_above_the_reactants_eV": {"rev-vdW-DF2": 0.46, "r²SCAN+rVV10": 0.54, "optB88-vdW": 0.44, "RPBE": 0.28, "range": "0.26 eV, 60% of their mean size (0.10 eV without RPBE)"}, "reaction_energy_eV": {"rev-vdW-DF2": 0.21, "r²SCAN+rVV10": 0.33, "optB88-vdW": 0.18, "RPBE": 0.07, "range": "0.26 eV, 132% of their mean size (0.15 eV without RPBE)", "signs": "agree"}, "rates": {"about": "By transition-state theory, at kT/h over the highest in free energy of the top and the two sides, with no tunnelling, diffusion or count of equivalent paths. Where two fragments meet, a constant is per site, and is to be multiplied by both coverages. The adsorbate's atoms vibrate harmonically on a rigid slab, with imaginary modes and those under 50 cm⁻¹ raised to that, which understates the entropy of what is loosely bound.", "°C": [200, 300, 400], "forward": {"rev-vdW-DF2_zero_point_change_to_the_top_eV": -0.03, "rev-vdW-DF2_prefactor_over_the_top_at_300_°C_per_s": "5.3e+13", "log10_rate_constant_per_s": {"rev-vdW-DF2": [9.1, 9.9, 10.6], "r²SCAN+rVV10": [8.2, 9.3, 10.0], "optB88-vdW": [9.3, 10.1, 10.7], "RPBE": [11.0, 11.6, 11.9], "range": [2.8, 2.3, 1.9], "range_without_RPBE": [1.1, 0.8, 0.7]}}, "backward": {"rev-vdW-DF2_zero_point_change_to_the_top_eV": -0.01, "rev-vdW-DF2_prefactor_over_the_top_at_300_°C_per_s": "9.9e+11", "log10_rate_constant_per_s": {"rev-vdW-DF2": [9.4, 9.8, 10.2], "r²SCAN+rVV10": [9.9, 10.2, 10.5], "optB88-vdW": [9.3, 9.7, 10.1], "RPBE": [9.9, 10.3, 10.5], "range": [0.6, 0.6, 0.4], "range_without_RPBE": [0.6, 0.5, 0.4]}}}, "in_rev-vdW-DF2": {"apart": {"cyclo[CH(SiI)CHCHCHCH]*": "Si to 1 Ni and 2 Si; C to 1 Si (×2)", "(Cp)*": "C to 1 Si", "SiI*": "Si to 1 Ni and 2 Si; I to 1 Si"}, "along_the_path": {"before": {"eV_against_the_top_on_the_structures_mesh": -0.01, "parting_Si2–C3_Å": 2.17, "bonded": "Si to 1 Ni and 2 Si; C to 1 Si"}, "top": {"eV_against_the_top_on_the_structures_mesh": 0.0, "parting_Si2–C3_Å": 2.39, "bonded": "Si to 1 Ni and 2 Si; C to 1 Si"}, "after": {"eV_against_the_top_on_the_structures_mesh": -0.05, "parting_Si2–C3_Å": 3.1, "bonded": "Si to 1 Ni and 2 Si; C to 1 Si"}}, "at_the_top": {"bonds_to_the_slab_Å": {"Si2–Si(s)": [2.39, 2.4], "Si2–Ni(s)": [2.66], "C11–Si(s)": [1.99]}, "own_bonds_Å": {"I1–Si2": 2.53, "Si2–C3": 2.39, "C3–C5": 1.4, "C5–C7": 1.43, "C7–C9": 1.37, "C3–C11": 1.51, "C9–C11": 1.48}, "bader_charge_e": -0.47, "bader_charges_e": {"I1": -0.45, "Si2": 0.5, "C3": -0.18, "C5": -0.03, "C7": -0.02, "C9": -0.04, "C11": -0.54}, "work_function_eV": {"clean": 4.74, "with_it": 4.33}, "d_band_centre_of_the_bonded_atoms_when_clean_eV": -2.67, "largest_move_of_a_slab_atom_Å": 0.12, "wavenumbers_cm-1": "58i 25 38 57 77 91 129 160 237 247 280 359 532 625 734 789 796 817 867 896 916 951 983 1047 1055 1095 1174 1257 1361 1379 1485 2929 3072 3094 3119 3132", "structure_Å": "I1 0.00 0.00 3.36; Si2 1.58 0.80 1.55; C3 3.17 2.07 2.80; H4 2.36 2.77 2.99; C5 3.56 1.05 3.68; H6 2.91 0.59 4.43; C7 4.92 0.70 3.45; H8 5.46 -0.11 3.94; C9 5.45 1.56 2.52; H10 6.48 1.57 2.16; C11 4.40 2.49 2.03; H12 4.63 3.56 2.19; Ni(s) 0.57 0.21 -0.84; Si(s) 2.54 -0.82 0.08; Si(s) 0.66 2.44 0.05; Si(s) 4.42 2.45 0.05"}}, "run_times": ["a search for a fragment's poses with the learned potential PET-MAD (120 atoms): 1,280 s on 16 vCPUs (AMD EPYC).", "a search for a step's saddles with the learned potential PET-MAD (120 atoms): 3,150 s on 16 vCPUs (AMD EPYC).", "rev-vdW-DF2 search for a saddle and its ends in our DFT code, with the learned potential PET-MAD choosing the steps, 2 runs (120 atoms): 1,300 to 1,949 s each on 16 vCPUs (Intel Xeon).", "rev-vdW-DF2 relaxation of a slab in our DFT code (108 atoms): 33 s on 16 vCPUs (AMD EPYC).", "rev-vdW-DF2 single point on a slab in our DFT code, with a search for lower electronic states, 3 runs (108 to 120 atoms): 26 to 500 s each on 16 vCPUs (AMD EPYC, Intel Xeon).", "r²SCAN+rVV10 single point on a slab in our DFT code, with a search for lower electronic states, 2 runs (108 to 120 atoms): 128 to 180 s each on 16 vCPUs (AMD EPYC).", "optB88-vdW single point on a slab in our DFT code, with a search for lower electronic states, 2 runs (108 to 120 atoms): 47 to 53 s each on 16 vCPUs (AMD EPYC).", "RPBE single point on a slab in our DFT code, with a search for lower electronic states, 2 runs (108 to 120 atoms): 44 to 45 s each on 16 vCPUs (AMD EPYC).", "searches for saddles and their ends with a learned potential, and not DFT (120 atoms): 10 s on one shared H100.", "rev-vdW-DF2 force constants of an adsorbate by finite differences in our DFT code, 2 runs (120 atoms): 792 to 2,682 s each on 16 vCPUs (Intel Xeon)."]}